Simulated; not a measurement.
{"formula": "Ag2Zn5Ga", "space_group": "I4mm", "property": "electric field gradients and quadrupole couplings", "method": {"name": "r²SCAN", "program": "dft", "known_error": "In our tests on 74 crystals, 83 quadrupole couplings of various elements lay typically 10% from the measured ones, and within 25% four times in five, though small ones can be far off."}, "notes": ["The gradients are for atoms at rest. Vzz is the tensor's principal value of largest size. A coupling is the size of eQVzz/h, for the isotope's tabulated quadrupole moment Q (Stone, IAEA, INDC(NDS)-0833, 2021). A site's number counts its element's sites in the structure's order."], "caution": "Some of these results are doubtful; see the notes after them.", "values": {"sites": {"Ag": {"Vzz_1e21_V_per_m2": 0.58, "asymmetry": 0.99}, "Zn1": {"Vzz_1e21_V_per_m2": -2.63, "asymmetry": 0.0, "isotope": "67Zn", "quadrupole_coupling_size_MHz": 7.76, "highest_NQR_line_MHz": 2.33}, "Zn2": {"Vzz_1e21_V_per_m2": -1.77, "asymmetry": 0.64, "isotope": "67Zn", "quadrupole_coupling_size_MHz": 5.22, "highest_NQR_line_MHz": 1.47}, "Ga": {"Vzz_1e21_V_per_m2": -4.94, "asymmetry": 0.0, "Vzz_axis": "along c (towards a neighbouring Zn)", "isotope": "69Ga", "quadrupole_coupling_size_MHz": 20.4, "highest_NQR_line_MHz": 10.2}}}, "structure": {"cell": {"a": 6.176, "c": 6.418}, "sites": [["Ag", "4b", 0, 0.5, 0], ["Zn", "2a", 0, 0, 0.0473], ["Zn", "8c", 0.2197, 0.2197, 0.7507], ["Ga", "2a", 0, 0, 0.451]], "relaxed_in": "r²SCAN", "starting_structure": "a calculated one from the Alexandria database"}, "ground_state": {"method": "r²SCAN", "program": "dft", "energy_above_hull_meV_per_atom": 86, "magnetic_order": "none"}, "notes_on_the_results": {"notes": ["By Löwdin's projections, Ga's p orbital along the axis of Vzz holds 1.21 electrons, and the two across it 1.10 each on average. These counts move charge from anions to cations, so they compare only between sites with like neighbours, and to about 0.03 electron. In our tests an imbalance of under 0.2 electron followed the gradient poorly.", "At Ag, Zn1 and Zn2, a coarser mesh of k-points may change the gradient by up to a quarter, or by 0.04 × 10²¹ V/m² where it is small.", "Where the asymmetry is near 1, Vzz's sign and axis say little."]}, "run_times": {"this_property": ["r²SCAN single point with electric field gradients (8 atoms, 15×15×15 k-mesh): 26 s on 16 vCPUs (Intel Xeon).", "r²SCAN single point with electric field gradients (8 atoms, 1,536 k-points): 66 s on 4 vCPUs (Intel Xeon).", "r²SCAN single point (8 atoms, 9×9×9 k-mesh): 35 s on 4 vCPUs (Intel Xeon).", "Together these used 14 vCPU-minutes."]}}